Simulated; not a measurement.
{"formula": "Cu3NbTe4", "space_group": "P-43m", "property": "point defect", "of": {"defect": "Ti on Nb's site"}, "method": {"name": "HSE06 supercell at one k-point, with the atoms held where r²SCAN+rVV10 left them after a search in PBEsol, and corrected for its size", "program": "VASP 6.6.1, with our DFT code for the band gap and the permittivities, and pydefect 0.10.1 for the correction", "known_error": "Only two deep acceptors' levels were checked, which were 0.06 and 0.13 eV deeper than measured."}, "notes": ["Charges from +1 to −1 were calculated, in a supercell of 48 atoms whose images lie 10.2 Å apart. There, at one mean-value k-point, away from Γ, VASP relaxed eight defect structures with PBEsol, and then, with r²SCAN+rVV10, the best at each charge that the defect held. A relaxation stops, often at its first step in the second functional, once it is predicted to gain under 4 meV more in the first or 8 meV in the second, and that gain is counted. One that runs out of steps may have up to 50 meV left. The size correction (after Kumagai and Oba) uses a static permittivity of 9.8.", "Where Ti has a partly filled d or f shell, its levels are less sure, since its structures and spins come from semilocal functionals, and a hybrid too can misplace such a shell.", "Only the nearest neighbours are listed, so longer bonds may be left out.", "The remaining notes are on the crystal's structure and ground state.", "r²SCAN+rVV10 puts Cu's and Ag's filled d levels too high, so such a compound's gap is typically 0.6 to 1.1 eV too narrow, and can close."], "caution": "Some of these results are doubtful; see the notes after them.", "values": {"host_band_gap_eV": 1.52, "stable_charges": [0, -1], "transition_levels": [{"charges": "0/-1", "above_valence_band_eV": null, "below_conduction_band_eV": null}]}, "structure": {"cell": {"a": 5.906}, "sites": [["Cu", "3c", 0, 0.5, 0.5], ["Nb", "1b", 0.5, 0.5, 0.5], ["Te", "4e", 0.2408, 0.2408, 0.2408]], "relaxed_in": "r²SCAN+rVV10", "starting_structure": "a calculated one from the Materials Project"}, "ground_state": {"method": "r²SCAN+rVV10", "program": "our DFT code", "energy_above_hull_meV_per_atom": 0, "magnetic_order": "none"}, "notes_on_the_results": {"notes": ["VASP then ran HSE06 on two of the defect's structures and on the perfect cell, with the atoms held. Those are the states that were stable in r²SCAN or might become so, with any other spin that lay lowest in PBEsol but that neither of the two could hold, and the hybrid hasn't tested any other charge. The valence-band top is the perfect cell's highest level, moved by r²SCAN's step from its k-point to the true top, and the gap of 1.5 eV is HSE06's by our DFT code. These values leave out spin–orbit coupling, which narrows the ground state's gap by 0.08 eV.", "A carrier is widely spread in the hybrid. In so small a cell its exchange with itself and the size correction then make its level too deep, so that isn't settled. In our tests such acceptors came out 0.15 to 0.35 eV deeper than measured.", "As the Fermi level rises through the gap, the defect's charge goes from 0 to −1. (0/−1) isn't settled, and came out 0.21 eV above the valence-band top and 1.31 eV below the conduction-band bottom. No positive state was found to be stable in the gap.", "Counting from the valence-band top, the study from r²SCAN+rVV10's energies, in the same gap, has (0/−1) shallow, about 0.086 eV from the valence-band top by a hydrogen-like model.", "At a charge of −1, it has 4 Te at 2.65 Å and 6 Cu at 2.93 to 2.96 Å, where Nb had 4 Te at 2.65 Å and 6 Cu at 2.95 Å. At a charge of 0, with one unpaired electron, it has 4 Te at 2.64 Å and 6 Cu at 2.93 to 2.96 Å, where Nb had 4 Te at 2.65 Å and 6 Cu at 2.95 Å.", "At a charge of 0 a carrier has a wide orbital, which in so small a cell gains up to 0.11 eV too much by exchange with itself, so it may be bound that much less."]}, "run_times": {"this_property": ["Our DFT code, r²SCAN single point, 2 runs (8 atoms): 13 s (256 k-points) and 15 s (54 k-points) on 4 vCPUs.", "Our DFT code, r²SCAN single point with band energies, 3 runs (8 atoms): from 7 s (54 k-points, bands at 19 k-points) to 11 s (5×5×5 k-mesh, bands at 4 k-points) on 4 vCPUs (Intel Xeon), summing to 26 s.", "Our DFT code, HSE06 single point with band energies (8 atoms, 5×5×5 k-mesh, bands at 5 k-points): 77 s on 16 vCPUs (AMD EPYC).", "Our DFT code, r²SCAN DFPT Γ-point phonons, permittivity and Born charges with their ground state (8 atoms, 5×5×5 k-mesh, further k-points of its own for the field's response): 90 s on 16 vCPUs (AMD EPYC).", "pydefect, finite-size charge corrections, 9 runs: 2 to 3 s each on 4 vCPUs, summing to 25 s.", "Its runs, timed or not, include those on the perfect crystal, and the semilocal search for the defect's structures."]}}